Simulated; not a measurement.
{"formula": "Tl3MnSb2Se6", "space_group": "C2/m", "property": "Bader charges", "method": {"name": "r²SCAN+rVV10, with Bader's analysis of the density", "program": "our DFT code", "known_error": "In our tests on over 100 crystals, our DFT code's and VASP's mean charges of an element differed by 0.01 e in the median, and by about 0.3 e at most, in perchlorates, where our DFT code's match a calculation with all the electrons."}, "notes": ["A Bader charge is not an oxidation state: in a salt it's usually smaller, and in an alloy it also counts how the atoms share the space.", "Our own script averages the atoms' charges, and gives any maximum of the density on a bond between two like atoms of a non-metal or metalloid to those atoms.", "Electrons between the atoms, as in an electride, count as an atom's unless the density has a maximum there.", "The values leave out spin–orbit coupling.", "The remaining notes are on the crystal's structure and ground state.", "Without a U, r²SCAN+rVV10 can turn an insulating sulfide or selenide with moments into a metal, as r²SCAN did GaV₄S₈ in our tests, though most such metals had no gap in HSE06 either.", "r²SCAN+rVV10 can give a metal moments that are too large, or that the real one lacks, and can choose the wrong order."], "structure": {"cell": {"a": 7.044, "b": 12.178, "c": 7.753, "beta": 107.69}, "sites": [["Tl", "2a", 0, 0, 0], ["Tl", "4g", 0, 0.3283, 0], ["Mn", "2d", 0, 0.5, 0.5], ["Sb", "4h", 0, 0.1658, 0.5], ["Se", "4i", 0.2538, 0, 0.7101], ["Se", "8j", 0.2261, 0.3422, 0.7064]], "relaxed_in": "r²SCAN+rVV10", "starting_structure": "a calculated one from the Alexandria database"}, "values": {"mean_charges_e": {"Tl": 0.54, "Mn": 1.18, "Sb": 1.03, "Se": -0.81}, "mean_basin_volumes_Å3": {"Tl": 28.6, "Mn": 12.6, "Sb": 21.9, "Se": 29.1}}, "ground_state": {"method": "r²SCAN+rVV10", "program": "our DFT code", "energy_above_hull_meV_per_atom": 15, "magnetic_order": "ferromagnetic"}, "notes_on_the_results": {"notes": ["The remaining notes are on the crystal's structure and ground state.", "The ground state's Fermi level lies about 0.4 eV below a gap of about 0.5 eV, with 1 hole between them for every 12 atoms."]}, "run_times": {"this_property": ["Our DFT code, r²SCAN+rVV10 single point with Bader charges (12 atoms, 294 k-points, spin-polarised): 1.9 min on 16 vCPUs (Intel Xeon)."]}}